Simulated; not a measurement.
{"formula": "MgAs2", "space_group": "I4_122", "property": "point defect", "of": {"defect": "Se on As's site"}, "method": {"name": "r²SCAN supercell at one k-point, searched from several starting structures in PBEsol, corrected for its size, and set against HSE06's band edges", "program": "VASP 6.6.1, with our DFT code for the band edges and the permittivity, and pydefect 0.10.1 for the correction"}, "notes": ["Charges from +1 to −3 were calculated, in a supercell of 48 atoms whose images lie 11.2 Å apart. There, at one mean-value k-point, away from Γ, VASP relaxed 20 defect structures with PBEsol, and then, with r²SCAN, the best at each charge that the defect held. A relaxation stops, often at its first step in the second functional, once it is predicted to gain under 4 meV more in the first or 8 meV in the second, and that gain is counted. One that runs out of steps may have up to 50 meV left. The size correction (after Kumagai and Oba) uses a static permittivity of 12.4 to 14.0 by axis.", "The remaining notes are on the crystal's structure and ground state.", "The gap in r²SCAN is typically 20 to 30% too narrow, by our tests."], "caution": "Some of these results are doubtful; see the notes after them.", "values": {"host_band_gap_eV": 1.49, "stable_charges": [1, 0, -1], "transition_levels": [{"charges": "+1/0", "above_valence_band_eV": 1.24, "below_conduction_band_eV": 0.25}, {"charges": "0/-1", "above_valence_band_eV": 1.4, "below_conduction_band_eV": 0.09}], "formation_energy_with_fermi_level_at_valence_band_top_eV": {"+1": 0.72, "0": 1.96, "-1": 3.36, "-2": 5.29, "-3": 6.83}, "formation_energy_with_fermi_level_in_mid_gap_eV": 1.47, "growth_for_these_energies": {"favours_the_defect": "most", "chemical_potentials_from_elements_at_0_K_eV": {"Se": -1.66, "As": -0.06}, "in_equilibrium_with": ["the phases into which the crystal would decompose, in its place", "solid Mg₃As₂ from the Materials Project", "solid MgAs₄ from the Materials Project", "solid MgSe from the Materials Project"]}, "unpaired_electrons": {"+1": 0, "0": 1, "-1": 0}, "capture_of_a_carrier": {"charge_before": 0, "captures": "hole", "zero_phonon_line_eV": 1.23, "relaxation_energy_eV": 0.54, "mean_phonon_energy_meV": 13, "huang_rhys_factor": 41.4, "classical_barrier_to_nonradiative_capture_eV": 0.23, "emission_peak_if_radiative_eV": 0.7, "emission_width_at_300_K_eV": 0.4}}, "structure": {"cell": {"a": 7.945, "c": 4.602}, "sites": [["Mg", "4a", 0, 0, 0], ["As", "8f", 0.4432, 0.25, 0.125]], "relaxed_in": "r²SCAN", "starting_structure": "a calculated one from the Alexandria database"}, "ground_state": {"method": "r²SCAN", "program": "our DFT code", "energy_above_hull_meV_per_atom": 46, "magnetic_order": "none"}, "notes_on_the_results": {"notes": ["Aligned by the mean electrostatic potential, HSE06's valence-band top lies 0.24 eV below r²SCAN's, and its conduction-band bottom 0.08 eV above r²SCAN's, whose gap is 1.17 eV with the supercell's settings. Unless it is said below, a deep level stays put while those edges move, so its depth changes by that edge's shift.", "At a charge of +1, it has 2 As at 2.47 Å and 2 Mg at 2.76 Å, where As had 2 As at 2.46 Å and 2 Mg at 2.67 Å. At a charge of 0, with one unpaired electron and 50% of the atoms' spin on one As, it has 1 As at 2.45 Å and 2 Mg at 2.66 Å, where As had 2 As at 2.46 Å and 2 Mg at 2.67 Å (of which 1 As is now 3.07 Å away). At a charge of −1, it has 1 As at 2.47 Å and 2 Mg at 2.63 Å, where As had 2 As at 2.46 Å and 2 Mg at 2.67 Å (of which 1 As is now 3.50 Å away), and lies 0.4 Å off the site.", "At a charge of −3 it or the atoms near it can rearrange, but the best such structure that was found misses being stable by 0.49 eV where it comes nearest: it has 4 Mg at 2.52 to 2.82 Å, where As had 2 As at 2.46 Å and 2 Mg at 2.67 Å (of which 2 As are now 3.84 to 4.00 Å away), and lies 1.6 Å off the site, and 2 Mg atoms have moved 0.8 to 0.9 Å towards the defect's site.", "These energies put the crystal 46 meV per atom above its competing phases of other formulas, so it is taken as level with them, which narrows the chemical potentials' range or fixes them.", "At a charge of 0 the defect can capture a hole from the valence-band top, which frees 1.23 eV. The atoms then move, by 4.2 amu^½ Å in mass-weighted distance, and give 0.54 eV to phonons, so the emission peaks at 0.70 eV. Of that relaxation, 0.02 eV is the correction for the cell's size, mostly for the ions' polarisation beyond it. The motion and its forces are only those within the cell. By the forces that set off that motion, the phonons' mean energy is 13 meV, and so the Huang–Rhys factor is 41. That makes the band 0.20 eV wide at half its height in the cold, and 0.40 eV at 300 K. The two states' parabolas cross 0.23 eV up, which is the classical barrier to capture without light. Any error in HSE06's gap passes into these energies. Stiff modes rule the phonons' mean energy, so the Huang–Rhys factor is a lower bound. In our tests in GaN, this method's emission peaks were 0.15 to 0.9 eV too low.", "The level (0/−1) lies so near the conduction-band bottom that the charge −1 may not be stable. The charge 0 is stable by only 0.08 eV, which is within this method's error, so it may not be stable at all. Only the nearest neighbours are listed, so longer bonds may be left out.", "The remaining notes are on the crystal's structure and ground state.", "Only estimates put some other structures of this formula higher, so one may still be lower. They rest on stored DFT results in our DFT code's r²SCAN+rVV10, shifted by a fit to the scale of our DFT code's r²SCAN. Only the shift depends on structures that a learned potential relaxed."], "on_the_method": {"known_error": "Twenty donors' levels were 0.15 eV from measured ones on average, but the seven deeper than 0.1 eV were 0.4 off and the worst 1.4; formation energies were 0.5 eV off for Schottky and Frenkel pairs, nearly all in halides, and a like calculation of neutral oxygen vacancies was 0.8 eV off."}}, "run_times": {"this_property": ["Our DFT code, r²SCAN single point (6 atoms, 81 k-points): 4 s on 4 vCPUs (AMD EPYC 9R45).", "Our DFT code, HSE06 single point with band energies (6 atoms, 6×6×6 k-mesh, bands at 2 k-points): 69 s on 16 vCPUs (Intel Xeon).", "Our DFT code, r²SCAN single point with band energies (6 atoms, 192 k-points, bands at 4 k-points): 9 s on 4 vCPUs (Intel Xeon 6975P-C).", "Our DFT code, r²SCAN DFPT Γ-point phonons, permittivity and Born charges with their ground state (6 atoms, 160 k-points, 640-point k-mesh for the density and further k-points of its own for the field's response): 35 s on 16 vCPUs (AMD EPYC).", "pydefect, finite-size charge corrections, 23 runs: 2 to 3 s each on 4 vCPUs (AMD EPYC), summing to 51 s.", "Its runs, timed or not, include those on the perfect crystal, and any on an element, but not those behind its hull of competing phases."]}}